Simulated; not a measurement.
{"formula": "CaC2O4·3H2O", "space_group": "P-1", "property": "dielectric response", "method": {"name": "r²SCAN perturbation theory for the field, and r²SCAN+rVV10 finite displacements for the vibrations, at 0 K", "program": "dft"}, "notes": ["Harmonic stretches of bonds to H lie several per cent above the real ones.", "Any group that turns in the real crystal, and would add to the static permittivity, is held here in one orientation.", "The indices and the reflectance, at normal incidence, hold well below the gap and above the vibrations, and the polarisability is by Clausius and Mossotti's relation. A single permittivity is a mean over directions, and the single index and the reflectance follow from the mean electronic permittivity. The principal indices are listed lowest first, and the birefringence is their spread.", "Tensors have x along a and y in the plane of a and b, and a Born tensor is that of the atom at its site's listed position, with a row for each direction of the field. An element's sites are numbered in the structure's order.", "The listed frequencies are harmonic, at Γ and transverse, with each degenerate set given once. Stability away from Γ wasn't calculated.", "The remaining notes are on the crystal's structure and ground state.", "The gap in r²SCAN+rVV10 is typically 20 to 30% too narrow, by our tests."], "structure": {"cell": {"a": 6.073, "b": 6.986, "c": 8.359, "alpha": 76.38, "beta": 69.31, "gamma": 69.67}, "sites": [["Ca", "2i", 0.0933, 0.2697, 0.1911], ["H", "2i", 0.1575, 0.2114, 0.836], ["H", "2i", 0.2139, 0.0013, 0.5769], ["H", "2i", 0.2671, 0.9793, 0.9137], ["H", "2i", 0.2918, 0.8481, 0.3722], ["H", "2i", 0.3766, 0.8107, 0.6694], ["H", "2i", 0.4629, 0.8664, 0.1847], ["C", "2i", 0.062, 0.398, 0.5489], ["C", "2i", 0.4193, 0.5759, 0.9446], ["O", "2i", 0.0721, 0.409, 0.6935], ["O", "2i", 0.1416, 0.2403, 0.475], ["O", "2i", 0.2207, 0.1225, 0.9312], ["O", "2i", 0.2311, 0.537, 0.9496], ["O", "2i", 0.2483, 0.8508, 0.6129], ["O", "2i", 0.2897, 0.8969, 0.2534], ["O", "2i", 0.4925, 0.7278, 0.8575]], "relaxed_in": "r²SCAN+rVV10", "starting_structure": "a measured one from the Crystallography Open Database"}, "values": {"static_permittivity": 5.0, "electronic_permittivity": 2.35, "ionic_permittivity": 2.64, "refractive_index": 1.53, "principal_refractive_indices": [1.49, 1.541, 1.569], "birefringence": 0.078, "reflectance_below_the_gap": 0.044, "electronic_polarisability_Å3_per_formula_unit": 11.4, "static_permittivity_tensor": [[4.75, -0.08, -0.34], [-0.08, 4.79, -0.17], [-0.34, -0.17, 5.45]], "electronic_permittivity_tensor": [[2.29, 0.03, 0.08], [0.03, 2.4, -0.07], [0.08, -0.07, 2.37]], "born_charges_e": [{"site": "Ca", "mean": 2.43, "tensor": [[2.49, 0.08, 0.03], [0.25, 2.27, 0.13], [-0.01, 0.16, 2.51]]}, {"site": "H1", "mean": 0.72, "tensor": [[0.54, -0.32, 0.29], [-0.24, 0.67, -0.46], [0.28, -0.58, 0.95]]}, {"site": "H2", "mean": 0.7, "tensor": [[0.28, -0.05, -0.03], [-0.09, 1.35, -0.44], [-0.02, -0.28, 0.46]]}, {"site": "H3", "mean": 0.54, "tensor": [[0.34, -0.02, -0.03], [-0.14, 0.96, 0.09], [-0.04, -0.03, 0.31]]}, {"site": "H4", "mean": 0.5, "tensor": [[0.35, 0.06, 0.03], [0.09, 0.34, 0], [0.08, 0.03, 0.81]]}, {"site": "H5", "mean": 0.54, "tensor": [[0.54, -0.16, 0.21], [-0.27, 0.35, -0.19], [0.3, -0.16, 0.74]]}, {"site": "H6", "mean": 0.55, "tensor": [[0.75, 0, -0.29], [-0.04, 0.39, 0.11], [-0.27, 0.05, 0.51]]}, {"site": "C1", "mean": 1.48, "tensor": [[0.62, 0.16, 0.61], [0.18, 1.78, 0.74], [0.68, 0.83, 2.05]]}, {"site": "C2", "mean": 1.52, "tensor": [[2.2, 0.68, -0.29], [0.7, 1.37, -0.71], [-0.44, -0.76, 0.98]]}, {"site": "O1", "mean": -1.38, "tensor": [[-0.82, 0.1, -0.61], [-0.11, -1.25, -0.31], [-0.69, -0.02, -2.08]]}, {"site": "O2", "mean": -1.39, "tensor": [[-0.66, -0.16, -0.22], [-0.03, -2.12, -0.19], [-0.23, -0.63, -1.38]]}, {"site": "O3", "mean": -1.23, "tensor": [[-1.12, 0.15, -0.03], [0.2, -1.27, 0.06], [-0.01, 0.2, -1.3]]}, {"site": "O4", "mean": -1.34, "tensor": [[-2.22, -0.1, -0.14], [-0.43, -0.91, 0.23], [0.22, 0.3, -0.9]]}, {"site": "O5", "mean": -1.19, "tensor": [[-0.97, 0.09, 0], [0.1, -1.28, 0.38], [-0.16, 0.25, -1.31]]}, {"site": "O6", "mean": -1.0, "tensor": [[-0.89, 0.01, 0.18], [-0.04, -1.02, -0.03], [0.15, 0, -1.09]]}, {"site": "O7", "mean": -1.45, "tensor": [[-1.44, -0.51, 0.28], [-0.16, -1.63, 0.59], [0.17, 0.64, -1.27]]}], "infrared_active_frequencies_cm-1": [92, 111, 125, 136, 157, 161, 183, 189, 201, 214, 222, 242, 259, 260, 290, 306, 324, 397, 420, 451, 481, 501, 538, 608, 641, 685, 703, 785, 799, 805, 877, 932, 1349, 1354, 1605, 1628, 1657, 1668, 1686, 3186, 3216, 3492, 3513, 3596, 3609], "permittivity_that_each_adds": [0.02, 0.19, 0.12, 0.1, 0.07, 0.05, 0.12, 0.14, 0.1, 0.12, 0.09, 0.07, 0.19, 0.07, 0.25, 0.1, 0.09, 0.0, 0.0, 0.04, 0.07, 0.04, 0.02, 0.09, 0.1, 0.02, 0.05, 0.02, 0.04, 0.02, 0.03, 0.01, 0.02, 0.01, 0.01, 0.03, 0.03, 0.0, 0.03, 0.02, 0.03, 0.01, 0.01, 0.01, 0.01], "other_optical_frequencies_cm-1": [66, 108, 116, 122, 147, 153, 162, 166, 180, 195, 215, 225, 245, 247, 263, 276, 309, 334, 496, 509, 519, 557, 598, 607, 631, 659, 707, 752, 810, 856, 863, 869, 902, 917, 953, 1469, 1470, 1605, 1633, 1652, 1681, 1704, 3191, 3235, 3490, 3513, 3599, 3607], "highest_polar_longitudinal_frequency_cm-1": 3632}, "ground_state": {"method": "r²SCAN+rVV10", "program": "dft", "energy_above_hull_meV_per_atom": 28, "magnetic_order": "none"}, "notes_on_the_results": {"notes": ["Light that passes straight through the layers has indices of 1.495 and 1.551, which differ by 0.056.", "For a field straight across the layers the static permittivity is 4.84. Of the 2.64 that the ions add to the mean permittivity, 0.25 comes from the vibration at 290 cm⁻¹ (kinetic energy 70% O and 21% Ca). The lowest vibration that adds 0.1 or more is at 111 cm⁻¹ (78% O), and adds 0.19. The polar vibrations' mean frequency, weighted by what each adds and taken over inverse squares, is 211 cm⁻¹.", "The lowest optical vibration's kinetic energy is 88% O, and the highest one's 94% H.", "The structure's symmetry forbids piezoelectricity."], "on_the_method": {"known_error": "In our tests against measurements, in r²SCAN, electronic permittivities of main-group and closed-shell compounds were typically 4% too high (65 crystals), and static ones under 20 were 4% off (85, mostly measured at room temperature), but no tested crystal was molecular or hydrogen-bonded."}}, "run_times": {"this_property": ["r²SCAN+rVV10 finite-difference Γ-point phonons with their ground state (32 atoms, 36 k-points): 6.8 min on 16 vCPUs (Intel Xeon).", "r²SCAN DFPT permittivity and Born charges with their ground state (32 atoms, 36 k-points, further k-points of its own for the field's response): 13 s on 16 vCPUs (AMD EPYC).", "Together these used 1.9 vCPU-hours."]}}